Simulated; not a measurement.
{"formula": "Y2O2IBr", "space_group": "P4mm", "property": "relaxed structure and formation energy", "method": {"name": "r²SCAN+rVV10", "program": "dft", "known_error": "On layered crystals in our tests, it missed measured formation enthalpies by 0.08 eV per atom and volumes by 1.9% on average. Its competing phases and elements may have used any of our builds. Put on one zero, their energies agreed within 0.13 meV per atom in nine of ten, but about one magnetic run in fifty ended in another state."}, "notes": ["A learned potential took the relaxation's first steps, and DFT finished it. No distortion of lower symmetry was looked for, except any that an order of spins or orbitals brings, so the crystal may be unstable against one.", "The values with spin–orbit coupling rest on a further run, with no atom moved. All the others leave it out.", "The hull is built from a list of measured and predicted phases of these elements, in the same method. Most of those were relaxed by a learned potential and then loosely by DFT, which in a few left the potential's cell as it was.", "In our tests the cohesive energies of 22 transition metals missed by 0.4 eV per atom on average, and a compound carries its elements' errors in proportion.", "A label such as Y1 counts that element's sites, in the structure's order.", "Our list of phases has no other structure of this formula, so none was compared.", "The gap in r²SCAN+rVV10 is typically 20 to 30% too narrow, by our tests.", "With spin–orbit coupling a gap in r²SCAN+rVV10 is usually too narrow, so it needn't be nearer the real one than the gap without."], "values": {"formation_energy_eV_per_atom": -3.152, "energy_above_hull_meV_per_atom": 5, "cohesive_energy_eV_per_atom": 6.04, "band_gap_eV": 3.95, "gap_is_direct": false, "least_direct_gap_eV": 4.2, "density_g_per_cm3": 5.27, "volume_Å3_per_atom": 21.89, "magnetic_order": "none", "formation_energy_with_spin_orbit_eV_per_atom": -3.147, "band_gap_with_spin_orbit_eV": 3.81, "least_direct_gap_with_spin_orbit_eV": 3.88, "dimensions_of_bonding": 2, "is_polar": true, "nearest_neighbours_Å": {"Y–O": 2.23, "Y–Br": 3.19, "Y–I": 3.34}, "neighbours": {"Y1": "4 O at 2.23 Å and 4 Br at 3.19 Å", "Y2": "4 O at 2.23 Å and 4 I at 3.34 Å [YO₄I₄ square antiprism]", "O": "4 Y at 2.23 Å", "I": "4 Y at 3.34 Å", "Br": "4 Y at 3.19 Å"}, "shortest_distances_of_other_pairs_Å": {"Y–Y": 3.52}, "lowest_mixture_of_other_formulas": [{"formula": "YOBr", "space_group": "P4/nmm", "share_of_atoms": 0.5, "formation_energy_eV_per_atom": -3.268, "structure_is_from": "the Materials Project"}, {"formula": "YOI", "space_group": "P4/nmm", "share_of_atoms": 0.5, "formation_energy_eV_per_atom": -3.046, "structure_is_from": "the Materials Project"}], "energy_above_that_mixture_meV_per_atom": 5}, "structure": {"cell": {"a": 3.878, "c": 8.731}, "sites": [["Y", "1a", 0, 0, 0], ["Y", "1b", 0.5, 0.5, 0.2532], ["O", "2c", 0.5, 0, 0.1271], ["I", "1a", 0, 0, 0.471], ["Br", "1b", 0.5, 0.5, 0.8142]], "relaxed_in": "r²SCAN+rVV10", "before_relaxation": {"source": "a calculated one from the Open Quantum Materials Database", "space_group": "P4mm", "cell": {"a": 3.901, "c": 8.566}, "sites": [["Y", "1a", 0, 0, 0], ["Y", "1b", 0.5, 0.5, 0.262], ["O", "2c", 0.5, 0, 0.1316], ["I", "1a", 0, 0, 0.4835], ["Br", "1b", 0.5, 0.5, 0.8111]]}}, "notes_on_the_results": {"notes": ["Through its 4 O and 4 Br, Y1 shares faces with 4 Y, edges with 4 Y, and corners with 4 Y. Through its 4 O and 4 I, Y2 shares faces with 4 Y, edges with 4 Y, and corners with 4 Y.", "The strongest bonds, judged by their lengths, form layers, and the shortest contact between those is I–Br at 4.06 Å.", "The formation energy is relative to hcp Y (ferromagnetic in r²SCAN+rVV10, unlike the real metal; the moments lower that metal by about 40 meV per Y atom), O₂ molecules, solid I₂ and solid Br₂.", "No moments survive from a start with parallel spins.", "The band gap is indirect, from R to a point near k = (0.43, 0.43, 0). The least direct gap lies at Γ. Here k is in the reciprocal axes of the conventional cell."]}, "run_times": {"relaxation_and_ground_state": ["The learned potential PET-MAD, first guess at the structure, which DFT may not use (6 atoms): 16 s on 4 vCPUs (AMD EPYC).", "r²SCAN+rVV10 single point, 2 runs (6 atoms): 7 s (75 k-points) and 14 s (72 k-points, spin-polarised) on 4 vCPUs (Intel Xeon).", "r²SCAN+rVV10 relaxation, 2 runs (6 atoms): 13 s (72 k-points, 6 steps) and 25 s (294 k-points, 4 steps) on 4 vCPUs (Intel Xeon).", "r²SCAN+rVV10 single point with band energies, 2 runs (6 atoms, 72 k-points): 10 s (bands at 27 k-points) and 16 s (bands at 65 k-points) on 4 vCPUs (Intel Xeon).", "r²SCAN+rVV10+SOC single point with band energies (6 atoms, 75 k-points, bands at 12 k-points): 13 s on 4 vCPUs (Intel Xeon).", "r²SCAN+rVV10+SOC single point with band energies (6 atoms, 75 k-points, with a search for the band edges over many further k-points): 11 s on 16 vCPUs (Intel Xeon).", "Together these used 11 vCPU-minutes."]}}